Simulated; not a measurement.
{"formula": "Ba2SiO4", "space_group": "Pnma", "property": "point defect", "of": {"defect": "interstitial H"}, "method": {"name": "r²SCAN supercell at one k-point, searched from several starting structures in PBEsol, relaxed in VASP, given its energies by single points in our DFT code, corrected for its size, and set against HSE06's band edges, with VASP's changes of energy in a larger supercell of 112 atoms", "program": "VASP 6.6.1 for the supercells' structures, with our DFT code for their energies, our DFT code for the band edges and the permittivity, and pydefect 0.10.1 for the correction", "known_error": "Hydrogen's levels were 0.07 eV from measured ones on average in eight semiconductors, though in wide gaps it came out deep where a shallow state is also seen; formation energies were 0.5 eV off for Schottky and Frenkel pairs, nearly all in halides, and a like calculation of neutral oxygen vacancies was 0.8 eV off; those tests had no larger supercell. All those tests but the oxygen vacancies' had VASP's energies for the supercells, and not our DFT code's. The cells weren't relaxed again in our DFT code, which would usually change the energies only slightly."}, "notes": ["Charges from +1 to −1 were calculated, in a supercell of 56 atoms whose images lie 9.5 Å apart. There, at one mean-value k-point, away from Γ, VASP relaxed 28 defect structures with PBEsol, and then, with r²SCAN, the best at each charge that the defect held. A relaxation stops, often at its first step in the second functional, once it is predicted to gain under 4 meV more in the first or 8 meV in the second, and that gain is counted. One that runs out of steps may have up to 50 meV left. The size correction (after Kumagai and Oba) uses a static permittivity of 12.5 to 18.2 by axis.", "Only its likeliest places were calculated, so a lower one may have been missed. Only the nearest neighbours are listed, so longer bonds may be left out. HSE06 often makes so wide a gap too narrow, by a few tenths of an eV or, in the widest, by over 2 eV, so levels may lie further from one edge or both than is given, and one just inside the true gap may be missed. The edges' error also passes into the formation energies of charged states, and of those with a shallow or localised carrier.", "The remaining notes are on the crystal's structure and ground state.", "The gap in r²SCAN is typically 20 to 30% too narrow, by our tests."], "values": {"host_band_gap_eV": 6.42, "stable_charges": [1, -1], "transition_levels": [{"charges": "+1/-1", "above_valence_band_eV": 4.26, "below_conduction_band_eV": 2.16}], "formation_energy_with_fermi_level_at_valence_band_top_eV": {"+1": -2.06, "-1": 6.47}, "formation_energy_with_fermi_level_in_mid_gap_eV": 1.15, "growth_for_these_energies": {"favours_the_defect": "most", "chemical_potentials_from_elements_at_0_K_eV": {"H": -0.71}, "in_equilibrium_with": ["H₂ gas at 1000 K and 1 bar"]}}, "structure": {"cell": {"a": 7.521, "b": 5.802, "c": 10.257}, "sites": [["Ba", "4c", 0.0086, 0.25, 0.1943], ["Ba", "4c", 0.3389, 0.25, 0.9155], ["Si", "4c", 0.272, 0.25, 0.5794], ["O", "4c", 0.1941, 0.25, 0.4291], ["O", "4c", 0.4885, 0.25, 0.584], ["O", "8d", 0.1929, 0.0189, 0.6498]], "relaxed_in": "r²SCAN", "starting_structure": "a calculated one from the Materials Project"}, "ground_state": {"method": "r²SCAN", "program": "our DFT code", "energy_above_hull_meV_per_atom": 0, "magnetic_order": "none"}, "notes_on_the_results": {"notes": ["Aligned by the mean electrostatic potential, HSE06's valence-band top lies 0.78 eV below r²SCAN's, and its conduction-band bottom 0.29 eV above r²SCAN's, whose gap is 5.35 eV with the supercell's settings. Unless it is said below, a deep level stays put while those edges move, so its depth changes by that edge's shift.", "The formation energies and levels are from single points in our DFT code with r²SCAN, at the same k-point, on the structures that VASP relaxed: the perfect cell's and the defect's at charges of +1, 0 and −1. The elements' energies are our DFT code's too, as the chemical potentials are. The structures, the spins, the orbitals that decide which states count and the changes in the larger supercell are VASP's. So are r²SCAN's own gap and band edges above.", "With r²SCAN, VASP also relaxed the states that are stable or nearly so in a larger supercell, of 112 atoms whose images lie 12.7 Å apart, and corrected them likewise. That changed their energies by −0.05 eV at +1, −0.01 eV at 0 and −0.04 eV at −1. The results include those changes, while the structures and any other state's energy are the first cell's. Counting from the valence-band top, the first cell alone gave (+1/−1) at 4.26 eV.", "The level (+1/−1) takes more than one electron at once (negative U), and there the charge 0 lies 1.14 eV higher.", "At a charge of +1, it has 1 O at 1.10 Å. At a charge of −1, it has 1 Si at 1.76 Å and 3 Ba at 2.41 to 2.59 Å.", "With the Fermi level at the valence-band top, the formation energy is 3.34 eV at a charge of 0. By these runs that charge is never stable.", "H₂ is taken as no richer than at 1000 K and 1 bar, and all else is at 0 K. Steam and hydrogen's other gaseous compounds are counted only as solids at 0 K, so in a crystal that hydrogen reduces easily the true formation energy is higher. With the Fermi level less than 2.06 eV above the valence-band top its energy is below zero, so it would form until it had pushed the Fermi level back."]}, "run_times": {"this_property": ["Our DFT code, r²SCAN single point, 5 runs: from 18 s (56 atoms, 1 k-point) to 45 s (57 atoms, 1 k-point, charged cell) on 4 vCPUs, summing to 2.7 min.", "Our DFT code, HSE06 single point with band energies (28 atoms, 18 k-points, bands at 7 k-points): 2.0 min on 16 vCPUs (AMD EPYC 9R45).", "Our DFT code, r²SCAN single point with band energies (28 atoms, 54 k-points, bands at 4 k-points): 20 s on 4 vCPUs (Intel Xeon 6975P-C).", "Our DFT code, r²SCAN DFPT Γ-point phonons, permittivity and Born charges with their ground state (28 atoms, 24 k-points, further k-points of its own for the field's response): 4.1 min on 4 vCPUs (Intel Xeon 6975P-C).", "pydefect, finite-size charge corrections, 28 runs: 2 to 3 s each on 4 vCPUs, summing to 64 s.", "Its runs, timed or not, include those on the perfect crystal, and any on an element, but not those behind its hull of competing phases."]}}